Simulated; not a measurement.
{"material": "amorphous Al₀.₆Ta₀.₄O₁.₃₈N₀.₃₅ on GaN", "family": "amorphous insulators on GaN and silicon carbide", "design": {"channel": "GaN", "host": "Al", "guest": "Ta", "share": 0.4, "nitrogen": 0.2}, "what": "one periodic stack of amorphous Al₀.₆Ta₀.₄O₁.₃₈N₀.₃₅ and GaN(0001), with two interfaces", "formula": "Al27Ga120Ta18H18N137O69", "method": "Quenched from the melt with the learned potential PET-MAD, and partly relaxed in r²SCAN with the channel's inner planes held. The barriers use this stack's line-up, HSE06 edges for the channel, and dielectric-dependent PBE0 edges for the vibrating glass. The channel is two mirrored halves, whose backs are capped with hydrogen and face each other across a gap.", "check_against_measurements": {"summary": "Barriers for holes were compared with 18 photoemission values from three groups, mostly of simple oxides on GaN. A change of insulator within one group's values was 0.63 eV off, against 1.03 eV for predicting no change, but among the metal oxides alone it was hardly better than predicting no change. Barriers for electrons failed the same check (1.6 eV off, no better than no change), and oxynitrides, the interface's own dipole and the other properties are unchecked.", "properties": {"barrier for holes": {"bar": "missed, with an error in a change of 0.63 eV, where 0.5 was allowed and predicting no change gives 1.03", "least_change_taken_as_resolved": "0.65 eV"}}, "failed": {"barrier for electrons": "an error in a change of 1.63 eV, against a bar of 0.50 and 1.60 for predicting no change"}}, "known_limit": "Against 12 measured cases on GaN and SiC, ten of this method's conduction edges were within about 0.8 eV, as often high as low. MgO's was about 3 eV too low, and that of an oxide of Al and Ti 1.5 eV too high. So a change in the barrier for electrons between insulators was no better than predicting none.", "caveats": ["By our own rule, a cell is partly crystallised if its cations' strongest Bragg peak is over half a perfect crystal's. Glassy ones have 0.15 to 0.4 of it, and some lie between.", "The hybrid's gaps of these glasses can miss those of real films by about 2 eV either way. Silica's is 9.9 eV against a measured 8.9 (Afanas'ev and Stesmans, 2000), and MgO's barriers on GaN are 2.3 eV for holes and 0.1 for electrons, against a measured 1.2 and 2.8 (Supardan and colleagues, 2019)."], "against_photoemission": "This very pair wasn't compared. In the check's Al₂O₃ on GaN, the insulator's conduction edge over the channel's valence edge is 0.13 eV above the median of 3 series of measurements (whose values span 0.8 eV), and the barrier for holes is within 0.1 eV of the median of 2 series of measurements (whose values span 0.8 eV). In the check's Al₀.₆₄Ti₀.₃₆O₁.₆₈ on GaN, the insulator's conduction edge over the channel's valence edge is 1.55 eV above one group's measured value, and the barrier for holes is 0.66 eV above one group's measured value. Nitrogen moves the valence edge, and this design may miss by another amount.", "quench_ps": 14.4, "partly_crystallised": false, "strongest_bragg_peak_of_the_cations": 0.298, "barriers_ev": {"electrons": 1.748, "holes": -0.07}, "r2scan_gap_at_one_k_point_ev": 1.528, "largest_force_left_ev_angstrom": 0.093, "structure_from_learned_potential": {"lattice_angstrom": [[9.567, 5.524, 0.0], [-9.567, 5.524, 0.0], [0.0, 0.0, 46.175]], "sites_fractional": [["Ga", 0.9975, 0.4996, 0.6066], ["Ga", 0.1725, 0.8389, 0.6071], ["Ga", 0.005, 0.0057, 0.6074], ["Ga", 0.165, 0.3334, 0.6062], ["Ga", 0.337, 0.6732, 0.6051], ["Ga", 0.3364, 0.1713, 0.6056], ["Ga", 0.5007, 0.5081, 0.605], ["Ga", 0.6692, 0.8384, 0.6084], ["Ga", 0.5065, 0.005, 0.6081], ["Ga", 0.6661, 0.3433, 0.6115], ["Ga", 0.8399, 0.6701, 0.6065], ["Ga", 0.8319, 0.1687, 0.6076], ["N", 0.1652, 0.6686, 0.5943], ["N", 0.3384, 0.0041, 0.5935], ["N", 0.1696, 0.17, 0.5928], ["N", 0.3297, 0.5015, 0.5928], ["N", 0.506, 0.8405, 0.5925], ["N", 0.5015, 0.3393, 0.5937], ["N", 0.6734, 0.6737, 0.5941], ["N", 0.8369, 0.0038, 0.5944], ["N", 0.6691, 0.177, 0.595], ["N", 0.8329, 0.5014, 0.5934], ["N", 0.005, 0.8389, 0.5934], ["N", 0.9993, 0.3344, 0.5933], ["Ga", 0.1659, 0.6668, 0.5513], ["Ga", 0.3343, 0.0002, 0.5512], ["Ga", 0.1669, 0.1668, 0.5508], ["Ga", 0.3324, 0.4997, 0.5507], ["Ga", 0.5016, 0.8352, 0.5509], ["Ga", 0.5013, 0.3339, 0.5514], ["Ga", 0.6683, 0.6685, 0.5513], ["Ga", 0.8337, 0.0004, 0.5517], ["Ga", 0.6669, 0.1688, 0.5522], ["Ga", 0.8323, 0.4992, 0.5514], ["Ga", 0.0008, 0.8342, 0.5512], ["Ga", 0.9995, 0.3331, 0.5511], ["N", 0.0, 0.5, 0.5375], ["N", 0.1667, 0.8333, 0.5375], ["N", 0.0, 0.0, 0.5375], ["N", 0.1667, 0.3333, 0.5375], ["N", 0.3333, 0.6667, 0.5375], ["N", 0.3333, 0.1667, 0.5375], ["N", 0.5, 0.5, 0.5375], ["N", 0.6667, 0.8333, 0.5375], ["N", 0.5, 0.0, 0.5375], ["N", 0.6667, 0.3333, 0.5375], ["N", 0.8333, 0.6667, 0.5375], ["N", 0.8333, 0.1667, 0.5375], ["Ga", 0.0, 0.5, 0.4951], ["Ga", 0.1667, 0.8333, 0.4951], ["Ga", 0.0, 0.0, 0.4951], ["Ga", 0.1667, 0.3333, 0.4951], ["Ga", 0.3333, 0.6667, 0.4951], ["Ga", 0.3333, 0.1667, 0.4951], ["Ga", 0.5, 0.5, 0.4951], ["Ga", 0.6667, 0.8333, 0.4951], ["Ga", 0.5, 0.0, 0.4951], ["Ga", 0.6667, 0.3333, 0.4951], ["Ga", 0.8333, 0.6667, 0.4951], ["Ga", 0.8333, 0.1667, 0.4951], ["N", 0.1667, 0.6667, 0.4813], ["N", 0.3333, 1.0, 0.4813], ["N", 0.1667, 0.1667, 0.4813], ["N", 0.3333, 0.5, 0.4813], ["N", 0.5, 0.8333, 0.4813], ["N", 0.5, 0.3333, 0.4813], ["N", 0.6667, 0.6667, 0.4813], ["N", 0.8333, 1.0, 0.4813], ["N", 0.6667, 0.1667, 0.4813], ["N", 0.8333, 0.5, 0.4813], ["N", 0.0, 0.8333, 0.4813], ["N", 1.0, 0.3333, 0.4813], ["Ga", 0.1667, 0.6667, 0.4389], ["Ga", 0.3333, 1.0, 0.4389], ["Ga", 0.1667, 0.1667, 0.4389], ["Ga", 0.3333, 0.5, 0.4389], ["Ga", 0.5, 0.8333, 0.4389], ["Ga", 0.5, 0.3333, 0.4389], ["Ga", 0.6667, 0.6667, 0.4389], ["Ga", 0.8333, 1.0, 0.4389], ["Ga", 0.6667, 0.1667, 0.4389], ["Ga", 0.8333, 0.5, 0.4389], ["Ga", 0.0, 0.8333, 0.4389], ["Ga", 1.0, 0.3333, 0.4389], ["N", 0.0, 0.5, 0.425], ["N", 0.1667, 0.8333, 0.425], ["N", 0.0, 0.0, 0.425], ["N", 0.1667, 0.3333, 0.425], ["N", 0.3333, 0.6667, 0.425], ["N", 0.3333, 0.1667, 0.425], ["N", 0.5, 0.5, 0.425], ["N", 0.6667, 0.8333, 0.425], ["N", 0.5, 0.0, 0.425], ["N", 0.6667, 0.3333, 0.425], ["N", 0.8333, 0.6667, 0.425], ["N", 0.8333, 0.1667, 0.425], ["Ga", 0.0, 0.5, 0.3826], ["Ga", 0.1667, 0.8333, 0.3826], ["Ga", 0.0, 0.0, 0.3826], ["Ga", 0.1667, 0.3333, 0.3826], ["Ga", 0.3333, 0.6667, 0.3826], ["Ga", 0.3333, 0.1667, 0.3826], ["Ga", 0.5, 0.5, 0.3826], ["Ga", 0.6667, 0.8333, 0.3826], ["Ga", 0.5, 0.0, 0.3826], ["Ga", 0.6667, 0.3333, 0.3826], ["Ga", 0.8333, 0.6667, 0.3826], ["Ga", 0.8333, 0.1667, 0.3826], ["N", 0.1667, 0.6667, 0.3688], ["N", 0.3333, 1.0, 0.3688], ["N", 0.1667, 0.1667, 0.3688], ["N", 0.3333, 0.5, 0.3688], ["N", 0.5, 0.8333, 0.3688], ["N", 0.5, 0.3333, 0.3688], ["N", 0.6667, 0.6667, 0.3688], ["N", 0.8333, 1.0, 0.3688], ["N", 0.6667, 0.1667, 0.3688], ["N", 0.8333, 0.5, 0.3688], ["N", 0.0, 0.8333, 0.3688], ["N", 1.0, 0.3333, 0.3688], ["H", 0.3333, 1.0, 0.3467], ["H", 0.1667, 0.1667, 0.3467], ["H", 0.3333, 0.5, 0.3467], ["H", 0.5, 0.8333, 0.3467], ["H", 0.6667, 0.6667, 0.3467], ["H", 0.6667, 0.1667, 0.3467], ["H", 0.8333, 0.5, 0.3467], ["H", 0.0, 0.8333, 0.3467], ["H", 1.0, 0.3333, 0.3467], ["Ga", 0.0099, 0.5069, 0.9997], ["Ga", 0.1655, 0.832, 0.9999], ["Ga", 0.9972, 0.9915, 0.0007], ["Ga", 0.1665, 0.3314, 0.0019], ["Ga", 0.341, 0.6743, 0.0004], ["Ga", 0.3395, 0.1671, 0.0066], ["Ga", 0.4983, 0.5047, 0.9968], ["Ga", 0.6674, 0.8226, 0.0015], ["Ga", 0.5155, 0.9997, 0.0], ["Ga", 0.6792, 0.3341, 0.9992], ["Ga", 0.8329, 0.6593, 0.0025], ["Ga", 0.8391, 0.1655, 0.9978], ["N", 0.1742, 0.672, 0.0145], ["N", 0.3411, 0.999, 0.0121], ["N", 0.1684, 0.1619, 0.014], ["N", 0.3341, 0.5012, 0.0125], ["N", 0.5045, 0.8342, 0.0158], ["N", 0.5073, 0.3365, 0.0115], ["N", 0.6673, 0.6554, 0.0163], ["N", 0.8344, 0.9983, 0.0133], ["N", 0.6743, 0.1681, 0.0139], ["N", 0.8396, 0.4969, 0.0151], ["N", 0.0005, 0.8281, 0.0148], ["N", 0.001, 0.3343, 0.0135], ["Ga", 0.1674, 0.6669, 0.0563], ["Ga", 0.3346, 0.9978, 0.0564], ["Ga", 0.1654, 0.1657, 0.0571], ["Ga", 0.3347, 0.5013, 0.0558], ["Ga", 0.5004, 0.8333, 0.0569], ["Ga", 0.5039, 0.3369, 0.0559], ["Ga", 0.6665, 0.6652, 0.0571], ["Ga", 0.8326, 0.0, 0.0559], ["Ga", 0.6682, 0.1671, 0.056], ["Ga", 0.8344, 0.4996, 0.0566], ["Ga", 0.9998, 0.8322, 0.0568], ["Ga", 0.9987, 0.3335, 0.0559], ["N", 0.0, 0.5, 0.0701], ["N", 0.1667, 0.8333, 0.0701], ["N", 0.0, 0.0, 0.0701], ["N", 0.1667, 0.3333, 0.0701], ["N", 0.3333, 0.6667, 0.0701], ["N", 0.3333, 0.1667, 0.0701], ["N", 0.5, 0.5, 0.0701], ["N", 0.6667, 0.8333, 0.0701], ["N", 0.5, 0.0, 0.0701], ["N", 0.6667, 0.3333, 0.0701], ["N", 0.8333, 0.6667, 0.0701], ["N", 0.8333, 0.1667, 0.0701], ["Ga", 0.0, 0.5, 0.1125], ["Ga", 0.1667, 0.8333, 0.1125], ["Ga", 0.0, 0.0, 0.1125], ["Ga", 0.1667, 0.3333, 0.1125], ["Ga", 0.3333, 0.6667, 0.1125], ["Ga", 0.3333, 0.1667, 0.1125], ["Ga", 0.5, 0.5, 0.1125], ["Ga", 0.6667, 0.8333, 0.1125], ["Ga", 0.5, 0.0, 0.1125], ["Ga", 0.6667, 0.3333, 0.1125], ["Ga", 0.8333, 0.6667, 0.1125], ["Ga", 0.8333, 0.1667, 0.1125], ["N", 0.1667, 0.6667, 0.1264], ["N", 0.3333, 1.0, 0.1264], ["N", 0.1667, 0.1667, 0.1264], ["N", 0.3333, 0.5, 0.1264], ["N", 0.5, 0.8333, 0.1264], ["N", 0.5, 0.3333, 0.1264], ["N", 0.6667, 0.6667, 0.1264], ["N", 0.8333, 1.0, 0.1264], ["N", 0.6667, 0.1667, 0.1264], ["N", 0.8333, 0.5, 0.1264], ["N", 0.0, 0.8333, 0.1264], ["N", 1.0, 0.3333, 0.1264], ["Ga", 0.1667, 0.6667, 0.1687], ["Ga", 0.3333, 1.0, 0.1687], ["Ga", 0.1667, 0.1667, 0.1687], ["Ga", 0.3333, 0.5, 0.1687], ["Ga", 0.5, 0.8333, 0.1687], ["Ga", 0.5, 0.3333, 0.1687], ["Ga", 0.6667, 0.6667, 0.1687], ["Ga", 0.8333, 1.0, 0.1687], ["Ga", 0.6667, 0.1667, 0.1687], ["Ga", 0.8333, 0.5, 0.1687], ["Ga", 0.0, 0.8333, 0.1687], ["Ga", 1.0, 0.3333, 0.1687], ["N", 0.0, 0.5, 0.1826], ["N", 0.1667, 0.8333, 0.1826], ["N", 0.0, 0.0, 0.1826], ["N", 0.1667, 0.3333, 0.1826], ["N", 0.3333, 0.6667, 0.1826], ["N", 0.3333, 0.1667, 0.1826], ["N", 0.5, 0.5, 0.1826], ["N", 0.6667, 0.8333, 0.1826], ["N", 0.5, 0.0, 0.1826], ["N", 0.6667, 0.3333, 0.1826], ["N", 0.8333, 0.6667, 0.1826], ["N", 0.8333, 0.1667, 0.1826], ["Ga", 0.0, 0.5, 0.225], ["Ga", 0.1667, 0.8333, 0.225], ["Ga", 0.0, 0.0, 0.225], ["Ga", 0.1667, 0.3333, 0.225], ["Ga", 0.3333, 0.6667, 0.225], ["Ga", 0.3333, 0.1667, 0.225], ["Ga", 0.5, 0.5, 0.225], ["Ga", 0.6667, 0.8333, 0.225], ["Ga", 0.5, 0.0, 0.225], ["Ga", 0.6667, 0.3333, 0.225], ["Ga", 0.8333, 0.6667, 0.225], ["Ga", 0.8333, 0.1667, 0.225], ["N", 0.1667, 0.6667, 0.2388], ["N", 0.3333, 1.0, 0.2388], ["N", 0.1667, 0.1667, 0.2388], ["N", 0.3333, 0.5, 0.2388], ["N", 0.5, 0.8333, 0.2388], ["N", 0.5, 0.3333, 0.2388], ["N", 0.6667, 0.6667, 0.2388], ["N", 0.8333, 1.0, 0.2388], ["N", 0.6667, 0.1667, 0.2388], ["N", 0.8333, 0.5, 0.2388], ["N", 0.0, 0.8333, 0.2388], ["N", 1.0, 0.3333, 0.2388], ["H", 0.3333, 1.0, 0.2609], ["H", 0.1667, 0.1667, 0.2609], ["H", 0.3333, 0.5, 0.2609], ["H", 0.5, 0.8333, 0.2609], ["H", 0.6667, 0.6667, 0.2609], ["H", 0.6667, 0.1667, 0.2609], ["H", 0.8333, 0.5, 0.2609], ["H", 0.0, 0.8333, 0.2609], ["H", 1.0, 0.3333, 0.2609], ["N", 0.5433, 0.6475, 0.8195], ["O", 0.6581, 0.8703, 0.9146], ["O", 0.4353, 0.8716, 0.9167], ["Ta", 0.2389, 0.4265, 0.7214], ["Ta", 0.0273, 0.252, 0.9309], ["Al", 0.9514, 0.471, 0.8857], ["Al", 0.582, 0.9478, 0.8922], ["O", 0.2942, 0.8033, 0.8539], ["O", 0.0769, 0.0946, 0.7921], ["O", 0.1374, 0.1016, 0.7003], ["Ta", 0.8807, 0.2036, 0.7257], ["Al", 0.8231, 0.6556, 0.8915], ["O", 0.0839, 0.2694, 0.7442], ["Al", 0.7018, 0.1947, 0.8656], ["N", 0.8487, 0.0292, 0.7012], ["O", 0.9677, 0.823, 0.6966], ["O", 0.5406, 0.3531, 0.7106], ["Al", 0.1801, 0.1778, 0.6651], ["Al", 0.7855, 0.492, 0.8361], ["N", 0.2807, 0.3518, 0.8221], ["N", 0.4906, 0.9154, 0.813], ["O", 0.7414, 0.7235, 0.8656], ["N", 0.8506, 0.1171, 0.7704], ["N", 0.2495, 0.9541, 0.9092], ["N", 0.6451, 0.1618, 0.7889], ["Ta", 0.4793, 0.4516, 0.8155], ["O", 0.0527, 0.1076, 0.9138], ["O", 0.6734, 0.6234, 0.9122], ["O", 0.5303, 0.1706, 0.9292], ["N", 0.0155, 0.6595, 0.7532], ["O", 0.039, 0.0045, 0.6472], ["O", 0.56, 0.8239, 0.8651], ["Al", 0.0409, 0.2179, 0.78], ["N", 0.6662, 0.4032, 0.6509], ["Al", 0.9526, 0.671, 0.7924], ["Al", 0.9904, 0.3218, 0.6619], ["O", 0.3357, 0.0408, 0.8042], ["O", 0.7902, 0.6071, 0.9634], ["O", 0.198, 0.9624, 0.8521], ["Ta", 0.697, 0.0222, 0.8066], ["N", 0.7718, 0.1228, 0.8391], ["O", 0.3267, 0.3175, 0.7373], ["Al", 0.4597, 0.0383, 0.7787], ["Al", 0.2447, 0.5462, 0.8912], ["O", 0.1688, 0.5454, 0.7411], ["Al", 0.9724, 0.9726, 0.7123], ["N", 0.9805, 0.8145, 0.9028], ["O", 0.5296, 0.4315, 0.7775], ["O", 0.1404, 0.2993, 0.9633], ["Al", 0.6097, 0.7221, 0.8914], ["Ta", 0.2501, 0.7837, 0.9331], ["Al", 0.8588, 0.5039, 0.9469], ["O", 0.3261, 0.5748, 0.8573], ["O", 0.9643, 0.4584, 0.6468], ["O", 0.3518, 0.8655, 0.7621], ["O", 0.4901, 0.5365, 0.644], ["Ta", 0.4749, 0.6847, 0.6716], ["N", 0.6038, 0.7397, 0.9663], ["O", 0.5411, 0.8477, 0.6945], ["O", 0.7966, 0.3759, 0.8624], ["Ta", 0.5149, 0.413, 0.6727], ["Ta", 0.0773, 0.9567, 0.9284], ["O", 0.8552, 0.1721, 0.9562], ["O", 0.2082, 0.3967, 0.913], ["Al", 0.649, 0.6232, 0.949], ["O", 0.1185, 0.2865, 0.6455], ["O", 0.3669, 0.7032, 0.6435], ["O", 0.7792, 0.8888, 0.8058], ["Ta", 0.2056, 0.6945, 0.772], ["O", 0.596, 0.4153, 0.8387], ["Al", 0.733, 0.7394, 0.8279], ["O", 0.125, 0.7215, 0.805], ["Ta", 0.8298, 0.3025, 0.7842], ["Ta", 0.4288, 0.7341, 0.831], ["Al", 0.3707, 0.9793, 0.8379], ["O", 0.906, 0.8795, 0.7444], ["O", 0.1657, 0.8617, 0.9595], ["O", 0.7393, 0.3319, 0.9607], ["O", 0.8016, 0.6389, 0.8143], ["O", 0.9456, 0.6366, 0.8612], ["O", 0.1915, 0.8723, 0.6481], ["Ta", 0.1297, 0.8008, 0.8734], ["Ta", 0.5429, 0.4905, 0.7384], ["O", 0.481, 0.461, 0.955], ["Ta", 0.7005, 0.0129, 0.6782], ["O", 0.8325, 0.1653, 0.6484], ["O", 0.3458, 0.7287, 0.9611], ["O", 0.5059, 0.021, 0.6478], ["O", 0.0261, 0.3428, 0.8011], ["Al", 0.5414, 0.8349, 0.9452], ["O", 0.4638, 0.149, 0.7507], ["N", 0.276, 0.6085, 0.8026], ["O", 0.0252, 0.5615, 0.9615], ["O", 0.0786, 0.4486, 0.8635], ["O", 0.8699, 0.4714, 0.8046], ["O", 0.4222, 0.5672, 0.7394], ["O", 0.9537, 0.3522, 0.9127], ["O", 0.4331, 0.6008, 0.9055], ["O", 0.7116, 0.1569, 0.7022], ["Al", 0.853, 0.5172, 0.6641], ["O", 0.0043, 0.8525, 0.7941], ["O", 0.8522, 0.525, 0.9097], ["O", 0.3873, 0.2928, 0.9018], ["N", 0.8526, 0.3513, 0.7451], ["O", 0.3066, 0.562, 0.6905], ["O", 0.3515, 0.0459, 0.6964], ["O", 0.1927, 0.0141, 0.7518], ["Al", 0.1709, 0.0016, 0.7901], ["O", 0.3179, 0.3357, 0.6825], ["Ta", 0.4148, 0.1376, 0.8991], ["Al", 0.9104, 0.7075, 0.728], ["Al", 0.0257, 0.8454, 0.661], ["Ta", 0.1806, 0.4483, 0.8281], ["O", 0.7064, 0.1255, 0.9016], ["Al", 0.9934, 0.5096, 0.7271], ["Ta", 0.3277, 0.1421, 0.7273], ["O", 0.5731, 0.5848, 0.6932], ["O", 0.7335, 0.609, 0.7394], ["O", 0.9125, 0.5635, 0.7], ["O", 0.585, 0.004, 0.9623], ["O", 0.6605, 0.8491, 0.6483], ["N", 0.0258, 0.354, 0.7005], ["O", 0.9018, 0.6815, 0.6453], ["Al", 0.6894, 0.1662, 0.9405], ["Al", 0.9147, 0.9365, 0.7801], ["N", 0.1573, 0.6555, 0.9023], ["Al", 0.3853, 0.4322, 0.9209], ["Al", 0.3562, 0.0206, 0.6603], ["O", 0.3343, 0.1693, 0.6467], ["N", 0.5018, 0.0987, 0.8661], ["O", 0.9804, 0.9501, 0.9622]]}, "structure_after_r2scan": {"lattice_angstrom": [[9.567, 5.524, 0.0], [-9.567, 5.524, 0.0], [0.0, 0.0, 46.175]], "sites_fractional": [["Ga", 0.9978, 0.4964, 0.6061], ["Ga", 0.1686, 0.8338, 0.6081], ["Ga", 0.002, 1.0, 0.6076], ["Ga", 0.1648, 0.3299, 0.606], ["Ga", 0.3348, 0.6703, 0.6055], ["Ga", 0.3326, 0.1624, 0.6041], ["Ga", 0.5009, 0.5063, 0.6064], ["Ga", 0.6673, 0.8358, 0.6089], ["Ga", 0.5031, 0.001, 0.6083], ["Ga", 0.665, 0.3397, 0.6116], ["Ga", 0.8379, 0.6674, 0.6066], ["Ga", 0.8306, 0.1656, 0.6076], ["N", 0.1641, 0.6658, 0.594], ["N", 0.3354, 0.9952, 0.5926], ["N", 0.1659, 0.1656, 0.5924], ["N", 0.3305, 0.4993, 0.5934], ["N", 0.5043, 0.837, 0.5928], ["N", 0.4991, 0.3361, 0.5943], ["N", 0.6722, 0.6717, 0.594], ["N", 0.8349, 0.0007, 0.5945], ["N", 0.667, 0.1729, 0.5951], ["N", 0.8323, 0.4989, 0.5934], ["N", 0.0037, 0.8352, 0.5933], ["N", 0.9987, 0.3307, 0.5931], ["Ga", 0.166, 0.667, 0.5515], ["Ga", 0.3338, 0.9983, 0.551], ["Ga", 0.166, 0.1662, 0.5508], ["Ga", 0.3328, 0.4996, 0.5511], ["Ga", 0.5015, 0.8349, 0.5513], ["Ga", 0.5011, 0.3342, 0.5518], ["Ga", 0.6681, 0.6684, 0.5516], ["Ga", 0.8334, 0.9999, 0.5519], ["Ga", 0.6664, 0.1681, 0.5524], ["Ga", 0.8323, 0.4992, 0.5515], ["Ga", 0.0009, 0.8339, 0.5514], ["Ga", 0.9994, 0.3326, 0.5511], ["N", 0.0, 0.5, 0.5375], ["N", 0.1667, 0.8333, 0.5375], ["N", 0.0, 0.0, 0.5375], ["N", 0.1667, 0.3333, 0.5375], ["N", 0.3333, 0.6667, 0.5375], ["N", 0.3333, 0.1667, 0.5375], ["N", 0.5, 0.5, 0.5375], ["N", 0.6667, 0.8333, 0.5375], ["N", 0.5, 0.0, 0.5375], ["N", 0.6667, 0.3333, 0.5375], ["N", 0.8333, 0.6667, 0.5375], ["N", 0.8333, 0.1667, 0.5375], ["Ga", 0.0, 0.5, 0.4951], ["Ga", 0.1667, 0.8333, 0.4951], ["Ga", 0.0, 0.0, 0.4951], ["Ga", 0.1667, 0.3333, 0.4951], ["Ga", 0.3333, 0.6667, 0.4951], ["Ga", 0.3333, 0.1667, 0.4951], ["Ga", 0.5, 0.5, 0.4951], ["Ga", 0.6667, 0.8333, 0.4951], ["Ga", 0.5, 0.0, 0.4951], ["Ga", 0.6667, 0.3333, 0.4951], ["Ga", 0.8333, 0.6667, 0.4951], ["Ga", 0.8333, 0.1667, 0.4951], ["N", 0.1667, 0.6667, 0.4813], ["N", 0.3333, 1.0, 0.4813], ["N", 0.1667, 0.1667, 0.4813], ["N", 0.3333, 0.5, 0.4813], ["N", 0.5, 0.8333, 0.4813], ["N", 0.5, 0.3333, 0.4813], ["N", 0.6667, 0.6667, 0.4813], ["N", 0.8333, 1.0, 0.4813], ["N", 0.6667, 0.1667, 0.4813], ["N", 0.8333, 0.5, 0.4813], ["N", 0.0, 0.8333, 0.4813], ["N", 1.0, 0.3333, 0.4813], ["Ga", 0.1667, 0.6667, 0.4389], ["Ga", 0.3333, 1.0, 0.4389], ["Ga", 0.1667, 0.1667, 0.4389], ["Ga", 0.3333, 0.5, 0.4389], ["Ga", 0.5, 0.8333, 0.4389], ["Ga", 0.5, 0.3333, 0.4389], ["Ga", 0.6667, 0.6667, 0.4389], ["Ga", 0.8333, 1.0, 0.4389], ["Ga", 0.6667, 0.1667, 0.4389], ["Ga", 0.8333, 0.5, 0.4389], ["Ga", 0.0, 0.8333, 0.4389], ["Ga", 1.0, 0.3333, 0.4389], ["N", 0.0, 0.5, 0.425], ["N", 0.1667, 0.8333, 0.425], ["N", 0.0, 0.0, 0.425], ["N", 0.1667, 0.3333, 0.425], ["N", 0.3333, 0.6667, 0.425], ["N", 0.3333, 0.1667, 0.425], ["N", 0.5, 0.5, 0.425], ["N", 0.6667, 0.8333, 0.425], ["N", 0.5, 0.0, 0.425], ["N", 0.6667, 0.3333, 0.425], ["N", 0.8333, 0.6667, 0.425], ["N", 0.8333, 0.1667, 0.425], ["Ga", 0.0, 0.5, 0.3826], ["Ga", 0.1667, 0.8333, 0.3826], ["Ga", 0.0, 0.0, 0.3826], ["Ga", 0.1667, 0.3333, 0.3826], ["Ga", 0.3333, 0.6667, 0.3826], ["Ga", 0.3333, 0.1667, 0.3826], ["Ga", 0.5, 0.5, 0.3826], ["Ga", 0.6667, 0.8333, 0.3826], ["Ga", 0.5, 0.0, 0.3826], ["Ga", 0.6667, 0.3333, 0.3826], ["Ga", 0.8333, 0.6667, 0.3826], ["Ga", 0.8333, 0.1667, 0.3826], ["N", 0.1667, 0.6667, 0.3688], ["N", 0.3333, 1.0, 0.3688], ["N", 0.1667, 0.1667, 0.3688], ["N", 0.3333, 0.5, 0.3688], ["N", 0.5, 0.8333, 0.3688], ["N", 0.5, 0.3333, 0.3688], ["N", 0.6667, 0.6667, 0.3688], ["N", 0.8333, 1.0, 0.3688], ["N", 0.6667, 0.1667, 0.3688], ["N", 0.8333, 0.5, 0.3688], ["N", 0.0, 0.8333, 0.3688], ["N", 1.0, 0.3333, 0.3688], ["H", 0.3333, 1.0, 0.3467], ["H", 0.1667, 0.1667, 0.3467], ["H", 0.3333, 0.5, 0.3467], ["H", 0.5, 0.8333, 0.3467], ["H", 0.6667, 0.6667, 0.3467], ["H", 0.6667, 0.1667, 0.3467], ["H", 0.8333, 0.5, 0.3467], ["H", 0.0, 0.8333, 0.3467], ["H", 1.0, 0.3333, 0.3467], ["Ga", 0.0041, 0.5073, 0.9998], ["Ga", 0.1606, 0.8317, 0.9995], ["Ga", 0.993, 0.9921, 0.0005], ["Ga", 0.1608, 0.3311, 0.0011], ["Ga", 0.3377, 0.6758, 0.9996], ["Ga", 0.335, 0.1671, 0.0061], ["Ga", 0.4923, 0.5045, 0.997], ["Ga", 0.6626, 0.8243, 0.0009], ["Ga", 0.5101, 0.0004, 1.0], ["Ga", 0.6738, 0.3343, 0.9995], ["Ga", 0.8271, 0.6597, 0.0022], ["Ga", 0.8338, 0.166, 0.9976], ["N", 0.1702, 0.6722, 0.0143], ["N", 0.3365, 0.9992, 0.0123], ["N", 0.1647, 0.1626, 0.0138], ["N", 0.3281, 0.501, 0.0125], ["N", 0.5002, 0.8354, 0.0158], ["N", 0.5027, 0.3367, 0.0118], ["N", 0.6623, 0.6569, 0.0161], ["N", 0.8305, 0.9993, 0.0133], ["N", 0.6701, 0.1685, 0.014], ["N", 0.8343, 0.4977, 0.0152], ["N", 0.996, 0.8282, 0.0147], ["N", 0.9963, 0.3345, 0.0135], ["Ga", 0.1672, 0.667, 0.056], ["Ga", 0.3341, 0.9978, 0.0562], ["Ga", 0.1649, 0.1659, 0.0568], ["Ga", 0.3336, 0.5013, 0.0555], ["Ga", 0.4999, 0.8333, 0.0567], ["Ga", 0.5032, 0.3368, 0.0558], ["Ga", 0.6662, 0.6655, 0.0569], ["Ga", 0.832, 0.0001, 0.0557], ["Ga", 0.6678, 0.167, 0.0559], ["Ga", 0.8338, 0.4998, 0.0565], ["Ga", 0.9992, 0.832, 0.0565], ["Ga", 0.9981, 0.3335, 0.0557], ["N", 0.0, 0.5, 0.0701], ["N", 0.1667, 0.8333, 0.0701], ["N", 0.0, 0.0, 0.0701], ["N", 0.1667, 0.3333, 0.0701], ["N", 0.3333, 0.6667, 0.0701], ["N", 0.3333, 0.1667, 0.0701], ["N", 0.5, 0.5, 0.0701], ["N", 0.6667, 0.8333, 0.0701], ["N", 0.5, 0.0, 0.0701], ["N", 0.6667, 0.3333, 0.0701], ["N", 0.8333, 0.6667, 0.0701], ["N", 0.8333, 0.1667, 0.0701], ["Ga", 0.0, 0.5, 0.1125], ["Ga", 0.1667, 0.8333, 0.1125], ["Ga", 0.0, 0.0, 0.1125], ["Ga", 0.1667, 0.3333, 0.1125], ["Ga", 0.3333, 0.6667, 0.1125], ["Ga", 0.3333, 0.1667, 0.1125], ["Ga", 0.5, 0.5, 0.1125], ["Ga", 0.6667, 0.8333, 0.1125], ["Ga", 0.5, 0.0, 0.1125], ["Ga", 0.6667, 0.3333, 0.1125], ["Ga", 0.8333, 0.6667, 0.1125], ["Ga", 0.8333, 0.1667, 0.1125], ["N", 0.1667, 0.6667, 0.1264], ["N", 0.3333, 1.0, 0.1264], ["N", 0.1667, 0.1667, 0.1264], ["N", 0.3333, 0.5, 0.1264], ["N", 0.5, 0.8333, 0.1264], ["N", 0.5, 0.3333, 0.1264], ["N", 0.6667, 0.6667, 0.1264], ["N", 0.8333, 1.0, 0.1264], ["N", 0.6667, 0.1667, 0.1264], ["N", 0.8333, 0.5, 0.1264], ["N", 0.0, 0.8333, 0.1264], ["N", 1.0, 0.3333, 0.1264], ["Ga", 0.1667, 0.6667, 0.1687], ["Ga", 0.3333, 1.0, 0.1687], ["Ga", 0.1667, 0.1667, 0.1687], ["Ga", 0.3333, 0.5, 0.1687], ["Ga", 0.5, 0.8333, 0.1687], ["Ga", 0.5, 0.3333, 0.1687], ["Ga", 0.6667, 0.6667, 0.1687], ["Ga", 0.8333, 1.0, 0.1687], ["Ga", 0.6667, 0.1667, 0.1687], ["Ga", 0.8333, 0.5, 0.1687], ["Ga", 0.0, 0.8333, 0.1687], ["Ga", 1.0, 0.3333, 0.1687], ["N", 0.0, 0.5, 0.1826], ["N", 0.1667, 0.8333, 0.1826], ["N", 0.0, 0.0, 0.1826], ["N", 0.1667, 0.3333, 0.1826], ["N", 0.3333, 0.6667, 0.1826], ["N", 0.3333, 0.1667, 0.1826], ["N", 0.5, 0.5, 0.1826], ["N", 0.6667, 0.8333, 0.1826], ["N", 0.5, 0.0, 0.1826], ["N", 0.6667, 0.3333, 0.1826], ["N", 0.8333, 0.6667, 0.1826], ["N", 0.8333, 0.1667, 0.1826], ["Ga", 0.0, 0.5, 0.225], ["Ga", 0.1667, 0.8333, 0.225], ["Ga", 0.0, 0.0, 0.225], ["Ga", 0.1667, 0.3333, 0.225], ["Ga", 0.3333, 0.6667, 0.225], ["Ga", 0.3333, 0.1667, 0.225], ["Ga", 0.5, 0.5, 0.225], ["Ga", 0.6667, 0.8333, 0.225], ["Ga", 0.5, 0.0, 0.225], ["Ga", 0.6667, 0.3333, 0.225], ["Ga", 0.8333, 0.6667, 0.225], ["Ga", 0.8333, 0.1667, 0.225], ["N", 0.1667, 0.6667, 0.2388], ["N", 0.3333, 1.0, 0.2388], ["N", 0.1667, 0.1667, 0.2388], ["N", 0.3333, 0.5, 0.2388], ["N", 0.5, 0.8333, 0.2388], ["N", 0.5, 0.3333, 0.2388], ["N", 0.6667, 0.6667, 0.2388], ["N", 0.8333, 1.0, 0.2388], ["N", 0.6667, 0.1667, 0.2388], ["N", 0.8333, 0.5, 0.2388], ["N", 0.0, 0.8333, 0.2388], ["N", 1.0, 0.3333, 0.2388], ["H", 0.3333, 1.0, 0.2609], ["H", 0.1667, 0.1667, 0.2609], ["H", 0.3333, 0.5, 0.2609], ["H", 0.5, 0.8333, 0.2609], ["H", 0.6667, 0.6667, 0.2609], ["H", 0.6667, 0.1667, 0.2609], ["H", 0.8333, 0.5, 0.2609], ["H", 0.0, 0.8333, 0.2609], ["H", 1.0, 0.3333, 0.2609], ["N", 0.5274, 0.6546, 0.8196], ["O", 0.6446, 0.8693, 0.9149], ["O", 0.4242, 0.8754, 0.9158], ["Ta", 0.2229, 0.4503, 0.7241], ["Ta", 0.0112, 0.2534, 0.9303], ["Al", 0.9348, 0.4756, 0.886], ["Al", 0.5741, 0.9494, 0.8923], ["O", 0.2781, 0.8137, 0.8543], ["O", 0.0666, 0.1116, 0.7942], ["O", 0.1339, 0.1212, 0.6981], ["Ta", 0.8745, 0.2148, 0.7251], ["Al", 0.8081, 0.6582, 0.8914], ["O", 0.0806, 0.2884, 0.7468], ["Al", 0.6814, 0.2004, 0.8654], ["N", 0.8394, 0.0373, 0.7014], ["O", 0.9625, 0.8336, 0.6988], ["O", 0.5595, 0.3845, 0.7135], ["Al", 0.1829, 0.1676, 0.6616], ["Al", 0.7683, 0.4987, 0.836], ["N", 0.2648, 0.3639, 0.8234], ["N", 0.4735, 0.925, 0.8144], ["O", 0.7263, 0.7282, 0.8659], ["N", 0.8407, 0.1251, 0.7717], ["N", 0.2339, 0.9562, 0.9086], ["N", 0.6285, 0.1662, 0.7871], ["Ta", 0.4622, 0.4587, 0.8151], ["O", 0.0332, 0.1084, 0.913], ["O", 0.6559, 0.6214, 0.9119], ["O", 0.514, 0.1722, 0.929], ["N", 0.9948, 0.6764, 0.7547], ["O", 0.0241, 0.9912, 0.6477], ["O", 0.5472, 0.8272, 0.865], ["Al", 0.0297, 0.2332, 0.7818], ["N", 0.673, 0.3996, 0.651], ["Al", 0.9361, 0.6871, 0.7932], ["Al", 0.9939, 0.3182, 0.6615], ["O", 0.3192, 0.0523, 0.8032], ["O", 0.7755, 0.6053, 0.9636], ["O", 0.1771, 0.9695, 0.8515], ["Ta", 0.6788, 0.0301, 0.8071], ["N", 0.754, 0.1304, 0.8393], ["O", 0.3249, 0.3452, 0.7286], ["Al", 0.4432, 0.0544, 0.777], ["Al", 0.2257, 0.5494, 0.8914], ["O", 0.1483, 0.5678, 0.7407], ["Al", 0.9724, 0.9926, 0.7111], ["N", 0.9627, 0.8179, 0.9034], ["O", 0.4999, 0.4338, 0.7766], ["O", 0.1255, 0.2919, 0.963], ["Al", 0.5933, 0.7216, 0.891], ["Ta", 0.2406, 0.7904, 0.9324], ["Al", 0.846, 0.5035, 0.9469], ["O", 0.308, 0.5884, 0.8576], ["O", 0.9711, 0.4568, 0.646], ["O", 0.3345, 0.8793, 0.7623], ["O", 0.5137, 0.5551, 0.6452], ["Ta", 0.4745, 0.6885, 0.6717], ["N", 0.5892, 0.7385, 0.9665], ["O", 0.5306, 0.8504, 0.6944], ["O", 0.7794, 0.382, 0.8625], ["Ta", 0.544, 0.4331, 0.6742], ["Ta", 0.0631, 0.9608, 0.928], ["O", 0.8418, 0.1723, 0.9565], ["O", 0.1917, 0.402, 0.9138], ["Al", 0.6358, 0.6233, 0.9486], ["O", 0.1242, 0.284, 0.6456], ["O", 0.3575, 0.696, 0.6439], ["O", 0.7637, 0.8993, 0.807], ["Ta", 0.1906, 0.7094, 0.7735], ["O", 0.5797, 0.4246, 0.8385], ["Al", 0.716, 0.7484, 0.8283], ["O", 0.1068, 0.7353, 0.806], ["Ta", 0.8137, 0.3101, 0.7839], ["Ta", 0.4139, 0.742, 0.8306], ["Al", 0.3535, 0.9879, 0.837], ["O", 0.902, 0.9101, 0.7446], ["O", 0.1575, 0.8669, 0.9597], ["O", 0.7256, 0.3317, 0.9606], ["O", 0.7888, 0.6509, 0.8155], ["O", 0.9305, 0.6422, 0.862], ["O", 0.1759, 0.8474, 0.6498], ["Ta", 0.1165, 0.8113, 0.8732], ["Ta", 0.5335, 0.5164, 0.7386], ["O", 0.4666, 0.4623, 0.9553], ["Ta", 0.6918, 0.0181, 0.6783], ["O", 0.8322, 0.1656, 0.6483], ["O", 0.3365, 0.734, 0.9609], ["O", 0.4972, 0.014, 0.6482], ["O", 0.0078, 0.3544, 0.8024], ["Al", 0.5268, 0.8349, 0.9451], ["O", 0.4497, 0.1656, 0.7492], ["N", 0.26, 0.619, 0.8024], ["O", 0.0108, 0.5611, 0.9622], ["O", 0.0619, 0.4511, 0.8648], ["O", 0.8486, 0.4772, 0.8042], ["O", 0.4042, 0.5854, 0.7428], ["O", 0.9336, 0.3538, 0.9134], ["O", 0.417, 0.6025, 0.9054], ["O", 0.7041, 0.1649, 0.7014], ["Al", 0.8593, 0.514, 0.6629], ["O", 0.9887, 0.8689, 0.7924], ["O", 0.8362, 0.5279, 0.9102], ["O", 0.3677, 0.2955, 0.9028], ["N", 0.8471, 0.3615, 0.7449], ["O", 0.3033, 0.54, 0.6887], ["O", 0.3354, 0.0436, 0.6962], ["O", 0.1835, 0.0472, 0.7501], ["Al", 0.1567, 0.0186, 0.7883], ["O", 0.3587, 0.3084, 0.6729], ["Ta", 0.3984, 0.143, 0.8991], ["Al", 0.8997, 0.7478, 0.7339], ["Al", 0.0149, 0.8355, 0.6627], ["Ta", 0.1636, 0.4571, 0.8288], ["O", 0.6898, 0.1275, 0.9012], ["Al", 0.9709, 0.5332, 0.7297], ["Ta", 0.3214, 0.1613, 0.7238], ["O", 0.5701, 0.6039, 0.696], ["O", 0.7227, 0.6395, 0.744], ["O", 0.9107, 0.5633, 0.6978], ["O", 0.5721, 0.0057, 0.9619], ["O", 0.6542, 0.8519, 0.6487], ["N", 0.0224, 0.349, 0.7002], ["O", 0.8918, 0.677, 0.6457], ["Al", 0.6749, 0.1678, 0.94], ["Al", 0.8997, 0.9612, 0.7809], ["N", 0.1402, 0.6582, 0.9032], ["Al", 0.3688, 0.436, 0.9214], ["Al", 0.3407, 0.0012, 0.6607], ["O", 0.2956, 0.1155, 0.6421], ["N", 0.4834, 0.1116, 0.8654], ["O", 0.9681, 0.9524, 0.9622]]}, "definitions": "The barrier for holes is the channel's valence edge less the insulator's, and that for electrons is the insulator's conduction edge less the channel's. By our own rule, the glass's valence edge passes over one filled level for every 20 anions, which in oxides usually puts it 0.2 to 0.7 eV under the highest, and with nitrogen can put it further. Its conduction edge passes over up to as many empty levels that are spread over fewer than ten atoms.", "run_times": ["r²SCAN and HSE06 on the channel's crystal (4 atoms): 11 s on 16 vCPUs (Intel Xeon).", "melt, quench and vibrations of the glass with PET-MAD, 6 runs (109 atoms): 1,528 to 2,719 s each on 4 vCPUs (AMD EPYC).", "r²SCAN relaxation of the glass in the DFT code, 6 runs (109 atoms): 95 to 395 s each on 16 vCPUs (AMD EPYC).", "levels of the glass in the DFT code, once with HSE06 and twice with dielectric-dependent PBE0, 6 runs (109 atoms): 181 to 647 s each on 16 vCPUs (AMD EPYC, Intel Xeon).", "melt and quench of the insulator on the channel with PET-MAD, 10 runs (299 atoms): 1,351 to 4,237 s each on 16 vCPUs (AMD EPYC).", "r²SCAN relaxation of the stack in the DFT code, 10 runs (389 atoms): 424 to 868 s each on 16 vCPUs (AMD EPYC, Intel Xeon)."]}